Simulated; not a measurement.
{"formula": "Rb6AuI3Br2", "space_group": "C2/m", "property": "electric field gradients and quadrupole couplings", "method": {"name": "r²SCAN+rVV10", "program": "dft", "known_error": "These runs use's own PAW data, which differ from the ground state's."}, "notes": ["The gradients are for atoms at rest. Vzz is the tensor's principal value of largest size. A coupling is the size of eQVzz/h, for the isotope's tabulated quadrupole moment Q (Stone, IAEA, INDC(NDS)-0833, 2021). A site's number counts its element's sites in the structure's order.", "Spin–orbit coupling is left out, which can move the gradients at and beside Au and I. In our tests it moved some heavy elements' by next to nothing, and Bi's in Bi₂Se₃ by over half.", "The remaining notes are on the crystal's structure and ground state.", "In our tests on compounds of Rh, Ir, Pd, Pt or Au with oxygen or a halogen, the gap in r²SCAN+rVV10 was typically 30 to 50% narrower than HSE06's, which may itself be too wide.", "With spin–orbit coupling a gap in r²SCAN+rVV10 is usually too narrow, so it needn't be nearer the real one than the gap without."], "structure": {"cell": {"a": 21.8, "b": 5, "c": 10.011, "beta": 103.18}, "sites": [["Rb", "4i", 0.1635, 0, 0.0947], ["Rb", "4i", 0.1706, 0, 0.5742], ["Rb", "4i", 0.4955, 0, 0.758], ["Au", "2a", 0, 0, 0], ["I", "2c", 0, 0, 0.5], ["I", "4i", 0.334, 0, 0.1659], ["Br", "4i", 0.333, 0, 0.6656]], "relaxed_in": "r²SCAN+rVV10", "starting_structure": "a calculated one from the Alexandria database"}, "values": {"sites": {"Rb1": {"Vzz_1e21_V_per_m2": 0.64, "asymmetry": 0.2, "isotope": "87Rb", "quadrupole_coupling_size_MHz": 2.08, "highest_NQR_line_MHz": 1.05}, "Rb2": {"Vzz_1e21_V_per_m2": 0.082, "asymmetry": 0.31, "isotope": "87Rb", "quadrupole_coupling_size_MHz": 0.266, "highest_NQR_line_MHz": 0.135}, "Rb3": {"Vzz_1e21_V_per_m2": -0.6, "asymmetry": 0.0, "isotope": "87Rb", "quadrupole_coupling_size_MHz": 1.94, "highest_NQR_line_MHz": 0.968}, "Au": {"Vzz_1e21_V_per_m2": -1.77, "asymmetry": 0.25, "Vzz_axis": "at 58° to its shortest bond (to Rb)", "isotope": "197Au", "quadrupole_coupling_size_MHz": 23.4, "highest_NQR_line_MHz": 11.8}, "I1": {"Vzz_1e21_V_per_m2": 2.65, "asymmetry": 0.03, "isotope": "127I", "quadrupole_coupling_size_MHz": 44.1, "highest_NQR_line_MHz": 13.2}, "I2": {"Vzz_1e21_V_per_m2": 2.54, "asymmetry": 0.06, "isotope": "127I", "quadrupole_coupling_size_MHz": 42.3, "highest_NQR_line_MHz": 12.7}, "Br": {"Vzz_1e21_V_per_m2": -1.28, "asymmetry": 0.05, "isotope": "79Br", "quadrupole_coupling_size_MHz": 9.56, "highest_NQR_line_MHz": 4.78}}}, "ground_state": {"method": "r²SCAN+rVV10", "program": "dft", "energy_above_hull_meV_per_atom": 25, "magnetic_order": "none"}, "notes_on_the_results": {"notes": ["By Löwdin's projections in the DFT code, Au's d orbitals hold 9.97 electrons, and dxy + dx²−y² − (dxz + dyz)/2 − dz² is 0.00, with z along the axis of Vzz. These counts move charge from anions to cations, so they compare only between sites with like neighbours, and to about 0.03 electron. A positive imbalance makes Vzz more positive, but uneven p orbitals, which aren't counted, often outweigh it.", "The gradient at Au is less sure than the known error says. Those of linear gold(I) were 11 to 38% too small, and those of square-planar gold(III) up to 1.9 mm/s off, most of all where the measured one is near zero."]}, "run_times": {"this_property": ["r²SCAN+rVV10 single point with electric field gradients (12 atoms, 80 k-points): 57 s on 4 vCPUs (Intel Xeon).", "r²SCAN+rVV10 single point (12 atoms, 80 k-points): 9 s on 16 vCPUs (AMD EPYC).", "Together these used 6.2 vCPU-minutes."]}}